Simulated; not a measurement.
{"formula": "Ca5(PO4)3F", "space_group": "P6_3/m", "property": "band gap under pressure", "method": {"name": "r²SCAN, from cells of slightly less and more volume with the shape and atoms relaxed, at 0 K", "program": "dft", "known_error": "In our tests of r²SCAN on nine mostly stiff crystals without moments, the gap's dE/d ln V was on average 1.0 eV from the measured one and its dE/dP 7 meV per GPa, though a soft crystal's error per GPa can be many times that."}, "notes": ["The remaining notes are on the crystal's structure and ground state.", "The gap in r²SCAN is typically 20 to 30% too narrow, by our tests."], "values": {"gap_slope_with_pressure_meV_per_GPa": 60.8, "gap_slope_with_log_volume_eV": -5.71, "least_direct_gap_slope_with_log_volume_eV": -5.88, "hydrostatic_bulk_modulus_GPa": 93.9}, "measured": ["Measured: bulk modulus 94 GPa (apatite, powder, natural mineral, isotropic compact, extrapolated from high pressure to full density, ultrasonic wave propagation).", "Measured: bulk modulus 94 GPa (fluorapatite, mineral, ultrasonic)."], "structure": {"cell": {"a": 9.365, "c": 6.869}, "sites": [["Ca", "4f", "1/3", "2/3", 0.0009], ["Ca", "6h", 0.0053, 0.2478, 0.25], ["P", "6h", 0.3986, 0.3686, 0.25], ["O", "6h", 0.1576, 0.6727, 0.25], ["O", "6h", 0.5333, 0.1225, 0.25], ["O", "12i", 0.0856, 0.3415, 0.5696], ["F", "2a", 0, 0, 0.25]], "relaxed_in": "r²SCAN", "starting_structure": "a measured one from the Crystallography Open Database"}, "ground_state": {"method": "r²SCAN", "program": "dft", "energy_above_hull_meV_per_atom": 0, "band_gap_eV": 6.41, "magnetic_order": "none"}, "notes_on_the_results": {"notes": ["With 2% less and more volume (steps of 0.02 in ln V), and the shape and atoms relaxed, the pressure changes by +1.98 and −1.77 GPa, which is a bulk modulus of 93.9 GPa. Each 1% of volume changes a by 0.39% and c by 0.21%.", "The r²SCAN gap changes by +115 meV when squeezed and by −114 meV when stretched, so dE/d ln V is −5.71 eV and dE/dP is 60.8 meV per GPa.", "The least direct gap changes by +118 meV when squeezed and by −117 meV when stretched, so its dE/d ln V is −5.88 eV and its dE/dP is 62.6 meV per GPa."]}, "run_times": {"this_property": ["r²SCAN relaxation in a fixed cell, 7 runs (42 atoms, 96 k-points): from 18 s (2 steps) to 36 s (5 steps) on 16 vCPUs (AMD EPYC), summing to 2.9 min.", "r²SCAN single point with band energies, 3 runs (42 atoms, 36 k-points, bands at 33 k-points): 17 to 21 s each on 16 vCPUs (AMD EPYC), summing to 56 s.", "Together these used 61 vCPU-minutes."]}}